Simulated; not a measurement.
{"formula": "Co5MnSe8", "space_group": "F-43m", "property": "refractive index and optical absorption", "method": {"name": "r²SCAN by independent particles, moved to HSE06's gap, without excitons, local fields, phonons or spin–orbit coupling", "program": "dft", "known_error": "We have no test on magnets, and in our tests on 54 other crystals with direct gaps over 1.2 eV, it missed the refractive index measured below the gap by 3% on average."}, "notes": ["HSE06 can open a false gap in a magnetic chalcogenide, pnictide or intermetallic compound of V, Cr, Fe, Co or Ni that is really a metal, or make a real gap far too wide: in one of our tests three times the measured one.", "The onsets share the error of HSE06's gap. In our tests on 44 magnetic insulators of 3d metals, HSE06 missed the measured gap, mostly an edge of absorption, by 0.7 eV on average, and was usually too wide.", "The remaining notes are on the crystal's structure and ground state.", "r²SCAN's large moments can open a gap in a chalcogenide or pnictide of Fe, Co or Ni that is really a metal, as FeSe is, though a real gap may also be over twice as wide.", "r²SCAN can choose the wrong magnetic order, or give one to a crystal that really has none."], "caution": "Some of these results are doubtful; see the notes after them.", "values": {"refractive_index_at_long_wavelengths": 3.77, "electronic_permittivity": 14.2, "refractive_index_at_589_nm": 3.66, "abbe_number": null, "onset_of_direct_absorption_at_1_per_μm_eV": 1.74, "onset_above_band_gap_eV": 0.66, "onset_of_direct_absorption_at_10_per_μm_eV": 1.83, "direct_absorption_at_589_nm_per_μm": 44, "efficiency_of_an_ideal_solar_cell_0.5_μm_thick_by_direct_absorption_percent": 15.1}, "structure": {"cell": {"a": 10.084}, "sites": [["Co", "4a", 0, 0, 0], ["Co", "16e", 0.6252, 0.6252, 0.6252], ["Mn", "4c", 0.25, 0.25, 0.25], ["Se", "16e", 0.3896, 0.3896, 0.3896], ["Se", "16e", 0.8626, 0.8626, 0.8626]], "relaxed_in": "r²SCAN", "starting_structure": "a calculated one from the Alexandria database"}, "ground_state": {"method": "r²SCAN", "program": "dft", "energy_above_hull_meV_per_atom": 18, "magnetic_order": "ferrimagnetic"}, "notes_on_the_results": {"notes": ["Every transition is moved up by 1.16 eV, which makes the least direct gap 1.74 eV, as in HSE06. The band gap in HSE06 is 1.08 eV, and without a phonon or the flip of a spin nothing is absorbed between the two.", "The transition across r²SCAN's least direct gap, at X, is weak: its Kane energy 2|p|²/m is 0.62 eV, as a mean over polarisations. That is summed over the 2 transitions within about 0.03 eV of the lowest. The first transition at that point whose mean Kane energy is 1 eV or more lies 0.38 eV higher. But absorption is strong just above that gap, so the transition across the least direct gap doesn't describe the edge.", "Up to 9 eV, the mean ε₂, smoothed by 0.1 eV, has peaks of 24 at 2.0 eV, 18 at 2.9 eV and 14 at 3.7 eV.", "Light of 589 nm lies above the direct gap, so the index there is the real part of a complex one, which we haven't tested and which can change fast with the wavelength. The index doesn't rise from 656 nm to 486, where it is 6.80 and 3.95, so it has no Abbe number.", "Sunlight (AM1.5G) offers 44.6 mA/cm² above the band gap of 1.08 eV, of which a film 500 nm thick on a mirror, with no reflection at its front, absorbs 21.3 by direct transitions. With only the radiative loss of a perfect absorber with that gap, a film's efficiency would be 15.1%. That is as uncertain as the absorption near the edge.", "The shift exceeds the gap that it corrects, so the strength of the absorption near the edge is uncertain. Where that absorption is strong, the index is uncertain too, even at long wavelengths. In a magnet one shift for all transitions is crude, and those within an ion's own shell, which colour many such crystals, are missing."]}, "run_times": {"this_property": ["HSE06 single point with band energies, 2 runs (14 atoms, 3×3×3 k-mesh, spin-polarised): 50 s (bands at 1 k-point) and 55 s (bands at 3 k-points) on 16 vCPUs (AMD EPYC).", "r²SCAN single point with independent-particle optics (14 atoms, 6×6×6 k-mesh, 196 bands, k·p interpolation between the k-points, spin-polarised): 2.5 min on 4 vCPUs (AMD EPYC).", "r²SCAN single point with independent-particle optics (14 atoms, 6×6×6 k-mesh, 1 k-point for the optics, 50 empty bands, spin-polarised): 1.8 min on 4 vCPUs (AMD EPYC).", "Together these used 45 vCPU-minutes."]}}